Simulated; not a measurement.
{"formula": "ZnAs2", "space_group": "P2_1/c", "property": "electric field gradients and quadrupole couplings", "method": {"name": "r²SCAN", "program": "dft", "known_error": "In our tests on 74 crystals, 83 quadrupole couplings of various elements lay typically 10% from the measured ones, and within 25% four times in five, though small ones can be far off."}, "notes": ["The gradients are for atoms at rest. Vzz is the tensor's principal value of largest size. A coupling is the size of eQVzz/h, for the isotope's tabulated quadrupole moment Q (Stone, IAEA, INDC(NDS)-0833, 2021). A site's number counts its element's sites in the structure's order."], "structure": {"cell": {"a": 9.272, "b": 7.691, "c": 8.016, "beta": 102.5}, "sites": [["Zn", "4e", 0.0819, 0.2492, 0.3948], ["Zn", "4e", 0.3889, 0.6004, 0.2232], ["As", "4e", 0.0669, 0.7444, 0.8923], ["As", "4e", 0.2377, 0.5127, 0.4329], ["As", "4e", 0.2433, 0.5084, 0.9365], ["As", "4e", 0.3851, 0.5758, 0.7195]], "relaxed_in": "r²SCAN", "starting_structure": "a measured one from the Crystallography Open Database"}, "values": {"sites": {"Zn1": {"Vzz_1e21_V_per_m2": 1.73, "asymmetry": 0.78, "isotope": "67Zn", "quadrupole_coupling_size_MHz": 5.12, "highest_NQR_line_MHz": 1.4}, "Zn2": {"Vzz_1e21_V_per_m2": -1.84, "asymmetry": 0.49, "isotope": "67Zn", "quadrupole_coupling_size_MHz": 5.44, "highest_NQR_line_MHz": 1.56}, "As1": {"Vzz_1e21_V_per_m2": -24.6, "asymmetry": 0.57, "Vzz_axis": "along c", "isotope": "75As", "quadrupole_coupling_size_MHz": 185, "highest_NQR_line_MHz": 97.4}, "As2": {"Vzz_1e21_V_per_m2": -22.4, "asymmetry": 0.58, "Vzz_axis": "at 88° to its shortest bond (to As)", "isotope": "75As", "quadrupole_coupling_size_MHz": 169, "highest_NQR_line_MHz": 89.1}, "As3": {"Vzz_1e21_V_per_m2": -22.3, "asymmetry": 0.59, "Vzz_axis": "at 88° to its shortest bond (to As)", "isotope": "75As", "quadrupole_coupling_size_MHz": 168, "highest_NQR_line_MHz": 88.5}, "As4": {"Vzz_1e21_V_per_m2": -22.4, "asymmetry": 0.61, "Vzz_axis": "at 33° to its shortest bond (to Zn)", "isotope": "75As", "quadrupole_coupling_size_MHz": 169, "highest_NQR_line_MHz": 89.5}}}, "ground_state": {"method": "r²SCAN", "program": "dft", "energy_above_hull_meV_per_atom": 0, "magnetic_order": "none"}, "notes_on_the_results": {"notes": ["By Löwdin's projections, As1's p orbital along the axis of Vzz holds 1.62 electrons, and the two across it 1.09 each on average; As2's p orbital along the axis of Vzz holds 1.59 electrons, and the two across it 1.07 each on average; As4's p orbital along the axis of Vzz holds 1.59 electrons, and the two across it 1.08 each on average. These counts move charge from anions to cations, so they compare only between sites with like neighbours, and to about 0.03 electron. They can explain a change of tens of percent in a gradient, but no smaller one.", "The remaining notes are on the crystal's structure and ground state.", "At its size, the gap in r²SCAN is typically 20 to 40% too narrow, by our tests, and can be under half the real one."]}, "run_times": {"this_property": ["r²SCAN single point with electric field gradients (24 atoms, 72 k-points): 14 s on 16 vCPUs (AMD EPYC).", "r²SCAN single point (24 atoms, 72 k-points): 27 s on 16 vCPUs (AMD EPYC).", "Together these used 11 vCPU-minutes."]}}